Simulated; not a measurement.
{"formula": "Sc5Ni4Au", "space_group": "P4/mmm", "property": "optical response and colour of a metal", "method": {"name": "r²SCAN", "program": "dft", "known_error": "In our tests on 21 metals, its reflectance near 633 nm missed the measured one by 4 percentage points in the median, but by 19 to 28 in copper, TiN and AuAl₂, and in an earlier test by 38 in VN."}, "notes": ["The spectrum is that of independent particles, without local fields or spin–orbit coupling. The free electrons' damping isn't calculated, but taken as 0.1 eV. The transitions between bands are smeared by 0.1 eV, and their lifetimes, which would smooth peaks and dips, are left out.", "A reflectance is a flat surface's at normal incidence, and the colour is that of its mirror reflection in daylight. They and ε are means over polarisations. The film is free-standing and has that mean ε, and the sunlight is AM1.5G. The sphere is far smaller than the wavelength, and a value for a range is a mean over photon energy. The dip is the lowest clear local minimum from 390 to 750 nm, and its place is only rough.", "The lowest plasmon is taken as the first energy at which ε₁ rises through zero with an ε₂ under 2, or under 5 if that zero is sharp. The strongest peak of energy loss can lie far higher. Over 8 eV ε₁ often grazes zero, so the plasmon can be many eV wide, and another zero could have counted. Its energy hasn't been tested against measurement."], "values": {"unscreened_plasma_energy_of_free_electrons_eV": 6.04, "least_unscreened_plasma_energy_over_polarisations_eV": 5.68, "polarisation_of_plasmon_and_onset": "none, as they are those of the mean ε", "lowest_plasmon_eV": 12.78, "interband_onset_eV": null, "reflectance_percent": {"450 nm": 35, "550 nm": 32, "633 nm": 39, "650 nm": 42}, "permittivity_at_633_nm": {"ε1": -1.0, "ε2": 6.4}, "dip_in_reflectance": {"wavelength_nm": 550, "reflectance_percent": 32}, "interband_ε2": {"0.5 eV": 17, "0.75 eV": 17, "1 eV": 13, "1.25 eV": 8.1, "1.5 eV": 6.0, "2 eV": 6.0, "3 eV": 11, "5 eV": 10}, "plasmonic_quality_−ε1/ε2_at_633_nm": 0.16, "colour_CIELAB": {"L*": 64, "a*": 5, "b*": -2, "C*": 6}, "sunlight_absorbed_by_an_opaque_piece_percent": 40, "daylight_through_a_10_nm_film_percent": 50, "width_of_hyperbolic_range_eV": 0.0, "absorption_of_a_small_sphere_in_water_um2_per_um3": {"400 to 700 nm": 21, "700 to 1350 nm": 9.3}, "mean_interband_ε2_from_800_to_2500_nm": 12}, "structure": {"cell": {"a": 3.179, "c": 16.162}, "sites": [["Sc", "1a", 0, 0, 0], ["Sc", "2g", 0, 0, 0.1926], ["Sc", "2g", 0, 0, 0.3851], ["Ni", "2h", 0.5, 0.5, 0.0958], ["Ni", "2h", 0.5, 0.5, 0.2893], ["Au", "1d", 0.5, 0.5, 0.5]], "relaxed_in": "r²SCAN", "starting_structure": "a calculated one from the Alexandria database"}, "ground_state": {"method": "r²SCAN", "program": "dft", "energy_above_hull_meV_per_atom": 11, "magnetic_order": "none"}, "notes_on_the_results": {"notes": ["The free electrons' plasma energy is 6.04 eV (6.2 across c and 5.7 along c). The mean ε₁ first rises through zero at 2.04 eV, but with an ε₂ of 6.5 that is too damped to count as a plasmon. The lowest zero that is sharp, or has little loss, is the plasmon at 12.78 eV.", "Up to 8 eV, the mean ε₂ of the transitions between bands has local peaks of 13 at 3.6 eV and 5.8 at 7.0 eV. It is already over 1 at 0.3 eV, the lowest energy that is looked at, so no onset is given. A clear window, in which it stays under 1 just above the plasmon, is looked for only where the plasmon lies under 5 eV.", "At 633 nm, depending on the polarisation, it reflects 37% across c and 42% along c, a contrast of 5 points.", "Between 0.5 and 5 eV, a small sphere of it in water absorbs with its most prominent peak at 1.80 eV, where its cross-section for each volume is 31 μm² per μm³ and ε is −3.1 + 6.0i for the polarisation that absorbs most. By 5 eV that cross-section has risen further, to 51. The sphere's plasmon needs ε₁ near −3.5 and a small ε₂.", "From 4.12 eV to 4.33 eV, ε₁ is negative for one polarisation and positive for another, and that is the widest of several such stretches. But to count as hyperbolic it has to be larger in size than ε₂ in both, and no such range is 0.05 eV wide. Within that stretch it comes nearest at 4.24 eV, where ε is 0.60 + 11i across c and −0.23 + 10i along c."]}, "run_times": {"this_property": ["r²SCAN single point with independent-particle optics (10 atoms, 392 k-points, 173 bands, k·p interpolation between the k-points): 2.4 min on 4 vCPUs (AMD EPYC)."]}}